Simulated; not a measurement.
{"formula": "Y2PtAg", "space_group": "P2_1/m", "property": "optical response and colour of a metal", "method": {"name": "r²SCAN", "program": "dft", "known_error": "In our tests on 21 metals, its reflectance near 633 nm missed the measured one by 4 percentage points in the median, but by 19 to 28 in copper, TiN and AuAl₂, and in an earlier test by 38 in VN."}, "notes": ["The spectrum is that of independent particles, without local fields or spin–orbit coupling. The free electrons' damping isn't calculated, but taken as 0.1 eV. The transitions between bands are smeared by 0.1 eV, and their lifetimes, which would smooth peaks and dips, are left out.", "A reflectance is a flat surface's at normal incidence, and the colour is that of its mirror reflection in daylight. They and ε are means over polarisations. The film is free-standing and has that mean ε, and the sunlight is AM1.5G. The sphere is far smaller than the wavelength, and a value for a range is a mean over photon energy.", "r²SCAN puts the filled d bands of Ag too high, so any transitions from them begin too low, in a true metal by some tenths of an eV.", "The lowest plasmon is taken as the first energy at which ε₁ rises through zero with an ε₂ under 2, or under 5 if that zero is sharp. The strongest peak of energy loss can lie far higher. Over 8 eV ε₁ often grazes zero, so the plasmon can be many eV wide, and another zero could have counted. Its energy hasn't been tested against measurement."], "caution": "The crystal's structure or ground state is in some doubt; see the notes after the results.", "values": {"unscreened_plasma_energy_of_free_electrons_eV": 3.61, "least_unscreened_plasma_energy_over_polarisations_eV": 2.95, "polarisation_of_plasmon_and_onset": "in the direction in which the crystal conducts best", "lowest_plasmon_eV": 11.99, "interband_onset_eV": null, "reflectance_percent": {"450 nm": 44, "550 nm": 49, "633 nm": 54, "650 nm": 57}, "permittivity_at_633_nm": {"ε1": -5.0, "ε2": 9.5}, "interband_ε2": {"0.5 eV": 65, "0.75 eV": 55, "1 eV": 37, "1.25 eV": 27, "1.5 eV": 18, "2 eV": 9.3, "3 eV": 5.8, "5 eV": 6.2}, "plasmonic_quality_−ε1/ε2_at_633_nm": 0.52, "colour_CIELAB": {"L*": 75, "a*": 1, "b*": 6, "C*": 6}, "sunlight_absorbed_by_an_opaque_piece_percent": 39, "daylight_through_a_10_nm_film_percent": 41, "width_of_hyperbolic_range_eV": 0.0, "absorption_of_a_small_sphere_in_water_um2_per_um3": {"400 to 700 nm": 28, "700 to 1350 nm": 6.0}, "mean_interband_ε2_from_800_to_2500_nm": 39}, "structure": {"cell": {"a": 5.708, "b": 4.599, "c": 7.547, "beta": 110.23}, "sites": [["Y", "2e", 0.2137, 0.25, 0.4359], ["Y", "2e", 0.2367, 0.25, 0.9247], ["Pt", "2e", 0.6619, 0.25, 0.2917], ["Ag", "2e", 0.6777, 0.25, 0.7906]], "relaxed_in": "r²SCAN", "starting_structure": "a guess, made by putting other elements into another crystal's structure, and relaxing or resizing it with learned potentials"}, "ground_state": {"method": "r²SCAN", "program": "dft", "energy_above_hull_meV_per_atom": 0, "magnetic_order": "none"}, "notes_on_the_results": {"notes": ["The free electrons' plasma energy is 3.61 eV (4.1 along b, 3.7 at 7° from c and 3.0 nearly perpendicular to the bc plane). The plasmon is given for light polarised in the direction in which the crystal conducts best. That polarisation's ε₁ first rises through zero at 2.41 eV, but with an ε₂ of 7.4 that is too damped to count as a plasmon. The lowest zero that is sharp, or has little loss, is the plasmon at 11.99 eV.", "Up to 8 eV, the mean ε₂ of the transitions between bands has a local peak of 8.4 at 3.8 eV. For light polarised in the direction in which the crystal conducts best, the ε₂ of the transitions between bands is already over 1 at 0.3 eV, the lowest energy that is looked at, so no onset is given. A clear window, in which it stays under 1 just above the plasmon, is looked for only where the plasmon lies under 5 eV.", "At 633 nm, by axis, ε is −7.5 + 11i nearly perpendicular to the bc plane, −5.7 + 9.6i at 4° from c and −1.7 + 7.5i along b. Depending on the polarisation, the reflectance runs from 43 to 61%, a contrast of 18 points.", "Between 0.5 and 5 eV, a small sphere of it in water absorbs with its most prominent peak at 2.90 eV, where its cross-section for each volume is 41 μm² per μm³ and ε is −2.5 + 5.3i for the polarisation that absorbs most. By 5 eV that cross-section has risen further, to 74. The sphere's plasmon needs ε₁ near −3.5 and a small ε₂.", "From 5.35 eV to 6.46 eV, ε₁ is negative for one polarisation and positive for another, and that is the widest of several such stretches. But to count as hyperbolic it has to be larger in size than ε₂ in both, and no such range is 0.05 eV wide. Within that stretch it comes nearest at 6.22 eV, where ε is −0.99 + 5.9i nearly perpendicular to the bc plane and 0.99 + 5.9i along b.", "The remaining notes are on the crystal's structure and ground state.", "Learned potentials relaxed some other structures of this formula and put them higher, and DFT didn't calculate them, so one may still be lower."]}, "run_times": {"this_property": ["r²SCAN single point with independent-particle optics (8 atoms, 324 k-points, 83 empty bands): 39 min on 4 vCPUs (AMD EPYC)."]}}